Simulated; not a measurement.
{"formula": "Co3Ga2Ge", "space_group": "Cmmm", "property": "dilute substitutional solute", "of": {"solute": "P"}, "method": {"name": "r²SCAN supercell, relaxed in a fixed cell and corrected for its strain", "program": "dft", "known_error": "In pure non-magnetic metals, plain r²SCAN missed 22 measured heats of solution by 0.13 eV on average and up to 0.5, 32 changes of volume by 0.6 Å³ and up to 3.8, with transition metals' the worst, and 18 bindings with a vacancy by 0.07 eV and up to 0.2, and all three heats at saturation were 0.3 to 0.7 eV too high; no compound was checked; no magnet was checked in this functional."}, "notes": ["One atom of P took the place of one of Ge or Ga or Co in a ferromagnetic supercell of 72 atoms that repeats every 10.3 Å, and the atoms were relaxed in the fixed cell. Each of four unlike sites was calculated.", "An element's sites are numbered in the order in which the structure lists them.", "The remaining notes are on the crystal's structure and ground state.", "r²SCAN puts the magnetic metals Cr, Fe and Co too low in energy beside many of their compounds, so one that has been made can seem unstable, most of all where that element is among its competing phases.", "r²SCAN can give a metal moments that are too large, or that the real one lacks, and can choose the wrong order."], "structure": {"cell": {"a": 4.045, "b": 12.151, "c": 2.857}, "sites": [["Co", "2a", 0, 0, 0], ["Co", "4i", 0, 0.3396, 0], ["Ga", "4j", 0, 0.1706, 0.5], ["Ge", "2c", 0.5, 0, 0.5]], "relaxed_in": "r²SCAN", "starting_structure": "a calculated one from the Alexandria database"}, "values": {"replaces": "Ge", "heat_of_solution_from_its_element_eV": -0.6, "chemical_potential_of_the_replaced_atom_for_that_heat_from_its_element_eV": -0.21, "heat_of_solution_at_saturation_eV": 0.69, "change_of_volume_Å3_per_solute_atom": -2.0}, "ground_state": {"method": "r²SCAN", "program": "dft", "energy_above_hull_meV_per_atom": 56, "magnetic_order": "ferromagnetic"}, "notes_on_the_results": {"notes": ["Its heat of solution on Ge is −0.60 eV, counted from black P (space group Cmce; measured enthalpies usually start from red P or else from white P, which lies higher), so dissolving it gives off heat. By these energies the host lies above a mixture of other phases, and so can't grow in equilibrium. The conditions that those would set stand in for its growth, and of them the one that favours the solute most is taken, with a chemical potential, counted from the element at 0 K, of −0.21 eV for Ge, in equilibrium with elemental Co and solid CoGe (structure by analogy). The heat would be −0.17 eV on Ga, 2.37 eV on Co1 and 2.46 eV on Co2, in the growth that favours each. So those differences needn't be site preferences. The P prefers the site of Ge to that of Ga by 0.43 eV where the host is grown poorest in Ge or Ga or Co. At saturation the heat on Ge is 0.69 eV, with chemical potentials, counted from the elements at 0 K, of −1.21 eV for P and −0.13 eV for Ge, in equilibrium with solid CoGe (structure by analogy) and solid Co₂GeP from Alexandria. That heat depends on how stable solid CoGe and solid Co₂GeP really are, for which only a predicted structure was used. The higher the heat at saturation, the less dissolves. The host lies 56 meV per atom above its competing phases of other formulas, and is taken as level with them for the chemical potentials, which is a convention: setting them by the host and some of those phases could move a heat by many times that much.", "With the P on Ge, relaxing moves the nearest atoms: 8 Co by 0.10 Å inwards; 2 Ge by 0.03 Å outwards; 4 Ga by 0.04 Å outwards. The P stays on the site, and as nearest neighbours has 8 Co at 2.31 to 2.38 Å, 2 Ge at 2.88 Å and 4 Ga at 2.94 Å. By the cell's stress and the host's bulk modulus, each atom of P would shrink the crystal by 2.0 Å³, or 18% of a mean atom's volume. The P has next to no moment. It changes the crystal's net moment by +0.61 μB.", "On Ga the P would change the volume by −1.0 Å³, and has 8 Co at 2.33 to 2.39 Å, 4 Ga at 2.87 to 2.92 Å and 2 Ge at 2.96 Å. On Co1 it would change the volume by +11.7 Å³, and has 6 Co at 2.41 to 3.22 Å, 4 Ge at 2.41 to 2.91 Å and 4 Ga at 2.55 to 2.73 Å. On Co2 it would change the volume by +10.5 Å³, and has 2 Ge at 2.36 to 2.56 Å, 4 Co at 2.42 to 3.27 Å and 6 Ga at 2.51 to 2.85 Å.", "No site between the atoms was calculated. Each cell was relaxed again after the P had been pushed 0.3 Å off its place, so that no symmetry could hold it. That lowered the cell's energy by 0.07 eV for the lone P on Co1 and 0.03 eV for the lone P on Co2, and the results above are for those forms. A lower form may still have been missed. Zero-point motion and the entropy of vibrations are left out."]}, "run_times": {"this_property": ["Choice of a supercell: 3 s on 16 vCPUs (Intel Xeon).", "r²SCAN single point, 7 runs (spin-polarised): from 13 s (6 atoms, 2,304 k-points) to 7.4 min (72 atoms, 192 k-points) on 16 vCPUs (AMD EPYC), summing to 23 min.", "r²SCAN single point, 2 runs (72 atoms, 192 k-points, spin-polarised): 17 to 19 min each on 32 vCPUs (Intel Xeon).", "r²SCAN relaxation in a fixed cell, 14 runs (72 atoms, 3×3×3 k-mesh, spin-polarised): from 79 s (5 steps) to 8.0 min (6 steps) on 16 vCPUs (AMD EPYC), summing to 49 min.", "Together these used 39 vCPU-hours.", "Its runs, timed or not, include those on the perfect crystal, but not any shared ones behind its elements' energies and its competing phases."]}}